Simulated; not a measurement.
{"formula": "Zn2Al", "space_group": "I4/mmm", "property": "optical response and colour of a metal", "method": {"name": "r²SCAN", "program": "dft", "known_error": "In our tests on 21 metals, its reflectance near 633 nm missed the measured one by 4 percentage points in the median, but by 19 to 28 in copper, TiN and AuAl₂, and in an earlier test by 38 in VN."}, "notes": ["The spectrum is that of independent particles, without local fields or spin–orbit coupling. The free electrons' damping isn't calculated, but taken as 0.1 eV. The transitions between bands are smeared by 0.1 eV, and their lifetimes, which would smooth peaks and dips, are left out.", "A reflectance is a flat surface's at normal incidence, and the colour is that of its mirror reflection in daylight. They and ε are means over polarisations. The film is free-standing and has that mean ε, and the sunlight is AM1.5G. The sphere is far smaller than the wavelength, and a value for a range is a mean over photon energy. The dip is the lowest clear local minimum from 390 to 750 nm, and its place is only rough.", "The lowest plasmon is taken as the first energy at which ε₁ rises through zero with an ε₂ under 2, or under 5 if that zero is sharp. The strongest peak of energy loss can lie far higher. Over 8 eV ε₁ often grazes zero, so the plasmon can be many eV wide, and another zero could have counted. Its energy hasn't been tested against measurement."], "structure": {"cell": {"a": 2.772, "c": 11.725}, "sites": [["Zn", "4e", 0, 0, 0.3313], ["Al", "2a", 0, 0, 0]], "relaxed_in": "r²SCAN", "starting_structure": "a calculated one from the Alexandria database"}, "values": {"unscreened_plasma_energy_of_free_electrons_eV": 11.71, "least_unscreened_plasma_energy_over_polarisations_eV": 11.41, "polarisation_of_plasmon_and_onset": "none, as they are those of the mean ε", "lowest_plasmon_eV": 13.71, "interband_onset_eV": null, "reflectance_percent": {"450 nm": 84, "550 nm": 74, "633 nm": 82, "650 nm": 86}, "permittivity_at_633_nm": {"ε1": -23, "ε2": 13}, "dip_in_reflectance": {"wavelength_nm": 580, "reflectance_percent": 73}, "interband_ε2": {"0.5 eV": 67, "0.75 eV": 18, "1 eV": 16, "1.25 eV": 10, "1.5 eV": 7.8, "2 eV": 13, "3 eV": 9.5, "5 eV": 1.5}, "plasmonic_quality_−ε1/ε2_at_633_nm": 1.7, "colour_CIELAB": {"L*": 90, "a*": 4, "b*": -6, "C*": 7}, "sunlight_absorbed_by_an_opaque_piece_percent": 11, "daylight_through_a_10_nm_film_percent": 14, "width_of_hyperbolic_range_eV": 0.0, "absorption_of_a_small_sphere_in_water_um2_per_um3": {"400 to 700 nm": 5.7, "700 to 1350 nm": 0.53}, "mean_interband_ε2_from_800_to_2500_nm": 18}, "ground_state": {"method": "r²SCAN", "program": "dft", "energy_above_hull_meV_per_atom": 39, "magnetic_order": "none"}, "notes_on_the_results": {"notes": ["The free electrons' plasma energy is 11.71 eV (11.9 across c and 11.4 along c). With the transitions between bands, the lowest plasmon lies at 13.71 eV, where the mean ε₁ rises through zero and ε₂, with the free electrons' part, is 0.53.", "Up to 8 eV, the mean ε₂ of the transitions between bands has a local peak of 25 at 2.4 eV. It is already over 1 at 0.3 eV, the lowest energy that is looked at, so no onset is given. A clear window, in which it stays under 1 just above the plasmon, is looked for only where the plasmon lies under 5 eV.", "At 633 nm, depending on the polarisation, it reflects 81% across c and 86% along c, a contrast of 5 points.", "Between 0.5 and 5 eV, a small sphere of it in water absorbs with its most prominent peak at 2.08 eV, where its cross-section for each volume is 7.7 μm² per μm³ and ε is −13 + 17i for the polarisation that absorbs most. By 5 eV that cross-section has risen further, to 41. The sphere's plasmon needs ε₁ near −3.5 and a small ε₂."]}, "run_times": {"this_property": ["r²SCAN single point with independent-particle optics (3 atoms, 1,600 k-points, 30 bands, k·p interpolation between the k-points): 34 s on 4 vCPUs (Intel Xeon)."]}}